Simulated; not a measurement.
{"formula": "BaTa2O6", "space_group": "P-31m", "property": "point defect", "of": {"defect": "Cl on O's site"}, "method": {"name": "r²SCAN supercell at one k-point, searched from several starting structures in PBEsol, relaxed in VASP, given its energies by single points in our DFT code, corrected for its size, and set against HSE06's band edges", "program": "VASP 6.6.1 for the supercells' structures, with our DFT code for their energies, our DFT code for the band edges and the permittivity, and pydefect 0.10.1 for the correction", "known_error": "Twenty donors' levels were 0.15 eV from measured ones on average, but the seven deeper than 0.1 eV were 0.4 off and the worst 1.4; formation energies were 0.5 eV off for Schottky and Frenkel pairs, nearly all in halides, and a like calculation of neutral oxygen vacancies was 0.8 eV off. All those tests but the oxygen vacancies' had VASP's energies for the supercells, and not our DFT code's. The cells weren't relaxed again in our DFT code, which would usually change the energies only slightly."}, "notes": ["Charges from +1 to −1 were calculated, in a supercell of 72 atoms whose images lie 10.7 Å apart. There, at one mean-value k-point, away from Γ, VASP relaxed ten defect structures with PBEsol, and then, with r²SCAN, the best at each charge that the defect held. A relaxation stops, often at its first step in the second functional, once it is predicted to gain under 4 meV more in the first or 8 meV in the second, and that gain is counted. One that runs out of steps may have up to 50 meV left. The size correction (after Kumagai and Oba) uses a static permittivity of 9.5 to 18.3 by axis.", "Only the nearest neighbours are listed, so longer bonds may be left out. In such a compound of Ta, HSE06's gap may be too wide as well as too narrow, and the levels' depths err with it. The edges' error also passes into the formation energies of charged states, and of those with a shallow or localised carrier.", "The remaining notes are on the crystal's structure and ground state.", "In a wide-gap oxide of Ti, V, Nb, Ta, Mo or W, the gap in r²SCAN is typically 0 to 15% below the measured edge of absorption, by our tests."], "caution": "Some of these results are doubtful; see the notes after them.", "values": {"host_band_gap_eV": 5.93, "stable_charges": [1], "further_charges_may_be_stable": true, "transition_levels": [], "formation_energy_with_fermi_level_at_valence_band_top_eV": {"+1": -2.72}, "formation_energy_with_fermi_level_in_mid_gap_eV": 0.25, "growth_for_these_energies": {"favours_the_defect": "most", "chemical_potentials_from_elements_at_0_K_eV": {"Cl": -2.66, "O": -4.1}, "in_equilibrium_with": ["solid BaTa₄O₁₁ (structure by analogy)", "solid BaCl₂ from the Materials Project", "solid Ba₂Ta₁₅O₃₂ from the Materials Project"]}}, "structure": {"cell": {"a": 5.351, "c": 5.679}, "sites": [["Ba", "1a", 0, 0, 0], ["Ta", "2d", "1/3", "2/3", 0.5], ["O", "6k", 0.3953, 0, 0.303]], "relaxed_in": "r²SCAN", "starting_structure": "a calculated one from the Alexandria database"}, "ground_state": {"method": "r²SCAN", "program": "our DFT code", "energy_above_hull_meV_per_atom": 17, "magnetic_order": "none"}, "notes_on_the_results": {"notes": ["Aligned by the mean electrostatic potential, HSE06's valence-band top lies 0.71 eV below r²SCAN's, and its conduction-band bottom 0.39 eV above r²SCAN's, whose gap is 4.84 eV with the supercell's settings. These values leave out spin–orbit coupling, which narrows the ground state's gap by 0.05 eV. Unless it is said below, a deep level stays put while those edges move, so its depth changes by that edge's shift.", "The formation energies and levels are from single points in our DFT code with r²SCAN, at the same k-point, on the structures that VASP relaxed: the perfect cell's and the defect's at charges of +1, 0 and −1. The elements' energies are our DFT code's too, as the chemical potentials are. The structures, the spins, the orbitals that decide which states count and the relaxation that follows a capture are VASP's. So are r²SCAN's own gap and band edges above.", "At a charge of +1, it has 2 Ta at 2.58 Å, 5 O at 2.86 to 3.02 Å and 2 Ba at 3.01 to 3.42 Å, where O had 2 Ta at 1.99 Å, 5 O at 2.50 to 2.85 Å and 1 Ba at 2.73 Å, and lies 0.6 Å off the site. At a charge of −1, it has 2 Ta at 2.59 to 2.63 Å, 6 O at 2.90 to 3.13 Å and 2 Ba at 2.97 to 3.51 Å, where O had 2 Ta at 1.99 Å, 5 O at 2.50 to 2.85 Å and 2 Ba at 2.73 to 3.67 Å, and lies 0.6 Å off the site.", "The following capture's numbers are only for information, and aren't settled, since the energy of one of its two charges isn't. At a charge of −1 the defect can capture a hole from the valence-band top, which frees 4.67 eV. The atoms then move, by 2.9 amu^½ Å in mass-weighted distance, and give 1.05 eV to phonons, so the emission peaks at 3.61 eV. Of that relaxation, 0.37 eV is the correction for the cell's size, mostly for the ions' polarisation beyond it. The motion and its forces are only those within the cell. By the forces that set off that motion, the phonons' mean energy is 62 meV, and so the Huang–Rhys factor is 17. That makes the band 0.60 eV wide at half its height in the cold, and 0.66 eV at 300 K. The two states' parabolas cross 3.1 eV up, which is the classical barrier to capture without light. Any error in HSE06's gap passes into these energies. This capture is at the level (0/−1), 4.67 eV above the valence-band top and 1.26 eV below the conduction-band bottom. That isn't among the levels above, since the state at a charge of 0 misses being stable by 0.06 eV where it comes nearest. In that state, with one unpaired electron and 77% of the atoms' spin on two Ta, it has 2 Ta at 2.58 to 2.62 Å, 6 O at 2.88 to 3.15 Å and 2 Ba at 2.96 to 3.52 Å, where O had 2 Ta at 1.99 Å, 5 O at 2.50 to 2.85 Å and 2 Ba at 2.73 to 3.67 Å, and lies 0.6 Å off the site.", "At a charge of −1, but for the move of the conduction-band bottom to HSE06's, electrons are bound hardly more deeply than in the perfect crystal, if at all, and may lie on the host. So that charge isn't counted. Whether a charge more negative than +1 is stable isn't known, since that turns on an energy that this method can't give.", "These numbers aren't settled, and are only for information. With the Fermi level at the valence-band top, the formation energy came out at 2.07 eV at a charge of 0 and 6.74 eV at −1. Counted from the valence-band top, the runs put the level (+1/−1) at 4.73 eV.", "Cl₂ and O₂ are taken as no richer than at 1000 K and 1 bar, and all else is at 0 K. With the Fermi level less than 2.72 eV above the valence-band top its energy is below zero, so it would form until it had pushed the Fermi level back. The supercell's shape and volume were held, and the strain around this Cl reaches its images, so the formation energies may be too high or too low.", "The remaining notes are on the crystal's structure and ground state.", "The crystal lies 17 meV per atom above another structure of this formula, one built by analogy with a form of BaNb₂O₆, in space group Pbam."]}, "run_times": {"this_property": ["Our DFT code, r²SCAN single point (9 atoms, 81 k-points): 4 s on 4 vCPUs (AMD EPYC 9R45).", "Our DFT code, HSE06 single point with band energies (9 atoms, 4×4×4 k-mesh, bands at 5 k-points): 67 s on 16 vCPUs (Intel Xeon).", "Our DFT code, r²SCAN single point with band energies (9 atoms, 180 k-points, bands at 4 k-points): 8 s on 4 vCPUs (Intel Xeon 6975P-C).", "Our DFT code, r²SCAN DFPT Γ-point phonons, permittivity and Born charges with their ground state (9 atoms, 81 k-points, further k-points of its own for the field's response): 13 s on 16 vCPUs (AMD EPYC).", "pydefect, finite-size charge corrections, 10 runs: 2 to 4 s each on 4 vCPUs, summing to 29 s.", "Our DFT code, r²SCAN single point, 4 runs (72 atoms, 1 k-point): from 46 s to 93 s (spin-polarised) on 4 vCPUs (Intel Xeon), summing to 4.2 min.", "Its runs, timed or not, include those on the perfect crystal, and any on an element, but not those behind its hull of competing phases."]}}